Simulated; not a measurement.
{"material": "WS₂ on PbI₂", "family": "stacked monolayers of unlike semiconductors", "design": {"first": "PbI2", "second": "WS2"}, "what": "The band offsets of one monolayer on another. The barrier for an electron is the second sheet's conduction edge less the first's, and for a hole the first's valence edge less the second's. Where a sheet's two faces are of different elements, the one named last faces the other sheet. A polar sheet's free structure may be given either way up. No sheet's stability was tested. Structures are Cartesian, in Å.", "method": "The programs are VASP 6.6.1 (our patched build r9) and our DFT code, both without spin polarisation. Each free sheet is relaxed in r²SCAN+rVV10 in VASP, within its structure type, after a rough relaxation in PBEsol. Its band edges against the vacuum are from HSE06 in VASP, plus a shift by spin–orbit coupling. Its r²SCAN edges, which are given for comparison, are also VASP's, without the coupling. For PbI₂, the spin–orbit shift is the difference between HSE06's bands with and without the coupling, in our DFT code. That sheet's bands are then interpolated onto a finer k-mesh, with the help of r²SCAN's bands with the coupling, also from our DFT code. For WS₂, the spin–orbit shift is from r²SCAN in VASP. A slightly strained common cell gives the spacing, the binding and the dipole that joining makes, which is added to the offsets. The stack is relaxed in r²SCAN+rVV10 in VASP, with no dipole correction. Its binding and dipole are from single points in r²SCAN+rVV10 in our DFT code, with a dipole correction and without spin–orbit coupling. The common cell stands for a twisted or incommensurate stack, on which the spacing and binding depend. The sheets' mixing of states and screening of each other are left out, as are excitons, and an alloy is one ordered cell. The check against measurements used only VASP, with spin–orbit shifts from r²SCAN, so the steps in our DFT code are untested against measurement.", "check_against_measurements": {"summary": "No barrier for electrons was scored against a measurement in this family. Five between dichalcogenides of Mo, W or Pt were missed by 0.07 eV on average (Baranowski 2017, Li 2021, Catanzaro 2023, Zhao 2024, Zhang 2025). The one that was found for another sheet, from MoS₂ into BN, is converted from two measurements for holes that disagree (Xing 2020, Huberich 2026), and the calculation is 1.3 eV under their mean. The barrier for holes failed its check, mostly through doubtful measurements that it missed by up to 2.8 eV, as from WSe₂ into SnS₂ (Zribi 2019). It was 0.4 to 0.5 eV too small into BN from three dichalcogenides (Ulstrup 2019, Sushko 2020, Magorrian 2022), and 0.4 too large from MoSe₂ into PbI₂ (Xiao 2020). From WS₂ into GaS it is 0.97 eV, against 0.58 for stoichiometric GaS and 0.92 for a sulphur-poor film (Lu 2021). The least change below is a guess from those misses. No binding energy was checked.", "properties": {"barrier for electrons": {"bar": "unchecked", "least_change_taken_as_resolved": "0.6 eV"}}, "failed": {"barrier for holes": "an error in a change of 1.12 eV, against a bar of 0.35 and 1.07 for predicting no change, mostly through three doubtful measurements among nine"}}, "caution": "Some of these results are doubtful; see the notes after them.", "first": {"name": "PbI2", "formula": "PbI2", "structure_type": "octahedra, like CdI₂", "edges_against_the_facing_vacuum_eV": {"r2SCAN": {"valence": -6.648, "conduction": -3.652}, "HSE06": {"valence": -6.923, "conduction": -3.611}, "HSE06_with_spin_orbit_shift": {"valence": -6.747, "conduction": -4.297}}, "edges_in_this_cell's_zone": ["0.29 Å⁻¹ from Γ", "Γ"], "gap_eV": 2.45, "least_direct_gap_eV": 2.702, "vacuum_rise_from_far_to_facing_side_eV": 0.0, "before_relaxing": {"symbols": ["I", "Pb", "I"], "cell": [[4.4902, 0.0, 0.0], [-2.2451, 3.888627, 0.0], [0.0, 0.0, 17.543427]], "positions": [[0.0, 2.592418, 7.0], [0.0, 0.0, 8.771713], [2.2451, 1.296209, 10.543427]]}, "relaxed": {"symbols": ["I", "Pb", "I"], "cell": [[4.564774, 0.0, 0.0], [-2.282387, 3.95321, 0.0], [0.0, 0.0, 17.767776]], "positions": [[-0.0, 2.635473, 7.0], [-0.0, 0.0, 8.883888], [2.282387, 1.317737, 10.767776]]}}, "second": {"name": "WS2", "formula": "WS2", "structure_type": "trigonal prisms, like MoS₂", "edges_against_the_facing_vacuum_eV": {"r2SCAN": {"valence": -5.894, "conduction": -3.929}, "HSE06": {"valence": -6.093, "conduction": -3.777}, "HSE06_with_spin_orbit_shift": {"valence": -5.878, "conduction": -3.834}}, "edges_in_this_cell's_zone": ["K", "K"], "gap_eV": 2.044, "least_direct_gap_eV": 2.044, "vacuum_rise_from_far_to_facing_side_eV": -0.0, "before_relaxing": {"symbols": ["S", "W", "S"], "cell": [[3.1702, 0.0, 0.0], [-1.5851, 2.745474, 0.0], [0.0, 0.0, 17.166287]], "positions": [[0.0, 1.830316, 7.0], [0.0, 0.0, 8.583144], [0.0, 1.830316, 10.166287]]}, "relaxed": {"symbols": ["S", "W", "S"], "cell": [[3.173337, 0.0, 0.0], [-1.586668, 2.74819, 0.0], [0.0, 0.0, 17.126216]], "positions": [[-0.0, 1.832127, 7.0], [-0.0, 0.0, 8.563108], [-0.0, 1.832127, 10.126216]]}}, "alignment": "type II, with electrons in PbI₂ and holes in WS₂, 1.52 eV apart", "barriers_from_first_into_second_eV": {"electron": 0.52, "hole": -0.925}, "stack": {"principal_strains": [[0.005, 0.005], [-0.005, -0.005]], "spacing_A": 3.595, "rigid_binding_meV_per_A2": 11.7, "rise_of_second_sheet_by_the_dipole_eV": 0.057, "before_relaxing": {"symbols": ["I", "Pb", "I", "I", "Pb", "I", "I", "Pb", "I", "I", "Pb", "I", "I", "Pb", "I", "I", "Pb", "I", "I", "Pb", "I", "I", "Pb", "I", "I", "Pb", "I", "S", "W", "S", "S", "W", "S", "S", "W", "S", "S", "W", "S", "S", "W", "S", "S", "W", "S", "S", "W", "S", "S", "W", "S", "S", "W", "S", "S", "W", "S", "S", "W", "S", "S", "W", "S", "S", "W", "S", "S", "W", "S", "S", "W", "S", "S", "W", "S", "S", "W", "S", "S", "W", "S", "S", "W", "S"], "cell": [[13.763462, 0.0, 0.0], [-6.881731, 11.919506, 0.0], [0.0, 0.0, 24.430992]], "positions": [[-0.0, 2.648779, 7.0], [0.0, 0.0, 8.883888], [2.29391, 1.32439, 10.767776], [-2.293911, 6.621947, 7.0], [-2.29391, 3.973169, 8.883888], [-0.0, 5.297558, 10.767776], [-4.587821, 10.595116, 7.0], [-4.587821, 7.946337, 8.883888], [-2.293911, 9.270727, 10.767776], [4.58782, 2.648779, 7.0], [4.587821, 0.0, 8.883888], [6.881731, 1.32439, 10.767776], [2.29391, 6.621947, 7.0], [2.29391, 3.973169, 8.883888], [4.58782, 5.297558, 10.767776], [-1e-06, 10.595116, 7.0], [-0.0, 7.946337, 8.883888], [2.29391, 9.270727, 10.767776], [9.175641, 2.648779, 7.0], [9.175641, 0.0, 8.883888], [11.469551, 1.32439, 10.767776], [6.88173, 6.621947, 7.0], [6.881731, 3.973169, 8.883888], [9.175641, 5.297558, 10.767776], [4.58782, 10.595116, 7.0], [4.58782, 7.946337, 8.883888], [6.88173, 9.270727, 10.767776], [10.451498, 0.588228, 17.430992], [11.538087, 2.052027, 15.867884], [10.451498, 0.588228, 14.304776], [8.27832, 5.606967, 17.430992], [9.364909, 7.070766, 15.867884], [8.27832, 5.606967, 14.304776], [7.916123, 2.470255, 17.430992], [9.002712, 3.934054, 15.867884], [7.916123, 2.470255, 14.304776], [0.672196, 11.253049, 17.430992], [8.640516, 0.797342, 15.867884], [0.672196, 11.253049, 14.304776], [5.742945, 7.488994, 17.430992], [6.829534, 8.952794, 15.867884], [5.742945, 7.488994, 14.304776], [5.380749, 4.352282, 17.430992], [6.467338, 5.816082, 15.867884], [5.380749, 4.352282, 14.304776], [5.018553, 1.21557, 17.430992], [6.105142, 2.67937, 15.867884], [5.018553, 1.21557, 14.304776], [3.20757, 9.371021, 17.430992], [4.294159, 10.834821, 15.867884], [3.20757, 9.371021, 14.304776], [2.845374, 6.234309, 17.430992], [3.931963, 7.698109, 15.867884], [2.845374, 6.234309, 14.304776], [2.483178, 3.097597, 17.430992], [3.569767, 4.561397, 15.867884], [2.483178, 3.097597, 14.304776], [-4.76075, 11.880391, 17.430992], [3.207571, 1.424685, 15.867884], [-4.76075, 11.880391, 14.304776], [0.31, 8.116337, 17.430992], [1.396589, 9.580136, 15.867884], [0.31, 8.116337, 14.304776], [-0.052197, 4.979625, 17.430992], [1.034392, 6.443424, 15.867884], [-0.052197, 4.979625, 14.304776], [-0.414393, 1.842913, 17.430992], [0.672196, 3.306712, 15.867884], [-0.414393, 1.842913, 14.304776], [6.105141, 10.625706, 17.430992], [0.31, 0.17, 15.867884], [6.105141, 10.625706, 14.304776], [-2.225375, 9.998364, 17.430992], [-1.138786, 11.462163, 15.867884], [-2.225375, 9.998364, 14.304776], [-2.587571, 6.861652, 17.430992], [-1.500982, 8.325451, 15.867884], [-2.587571, 6.861652, 14.304776], [10.813694, 3.72494, 17.430992], [-1.863178, 5.188739, 15.867884], [10.813694, 3.72494, 14.304776], [8.640516, 8.743679, 17.430992], [-4.036357, 10.207478, 15.867884], [8.640516, 8.743679, 14.304776]]}, "relaxed": {"symbols": ["I", "Pb", "I", "I", "Pb", "I", "I", "Pb", "I", "I", "Pb", "I", "I", "Pb", "I", "I", "Pb", "I", "I", "Pb", "I", "I", "Pb", "I", "I", "Pb", "I", "S", "W", "S", "S", "W", "S", "S", "W", "S", "S", "W", "S", "S", "W", "S", "S", "W", "S", "S", "W", "S", "S", "W", "S", "S", "W", "S", "S", "W", "S", "S", "W", "S", "S", "W", "S", "S", "W", "S", "S", "W", "S", "S", "W", "S", "S", "W", "S", "S", "W", "S", "S", "W", "S", "S", "W", "S"], "cell": [[13.763462, 0.0, 0.0], [-6.881731, 11.919506, 0.0], [0.0, 0.0, 24.490732]], "positions": [[0.001015, 2.647996, 7.00057], [-0.000155, 0.000469, 8.87905], [2.294748, 1.32732, 10.758496], [-2.294607, 6.621535, 7.0], [-2.29436, 3.973835, 8.877503], [0.001015, 5.301578, 10.744685], [-4.587997, 10.594807, 7.000962], [9.176699, 7.946542, 8.87814], [-2.294946, 9.264158, 10.750218], [4.588436, 2.648496, 7.001057], [4.588346, 0.000194, 8.878297], [6.880415, 1.322587, 10.760384], [2.294556, 6.622289, 7.000291], [2.293456, 3.973165, 8.877761], [4.585604, 5.301268, 10.757528], [-0.000128, 10.59634, 7.00059], [0.00018, 7.945858, 8.876882], [2.287018, 9.270419, 10.753254], [9.175267, 2.64863, 7.000917], [9.175213, -0.000296, 8.878501], [11.472815, 1.327145, 10.757677], [6.880904, 6.621423, 7.000981], [6.881825, 3.973073, 8.878396], [9.181766, 5.294807, 10.753769], [4.587928, 10.595692, 7.001107], [4.587794, 7.945402, 8.878557], [6.882073, 9.268542, 10.76022], [10.451988, 0.589083, 17.488006], [11.538798, 2.052013, 15.915655], [10.447889, 0.585559, 14.352414], [8.278733, 5.60802, 17.489287], [9.365489, 7.070889, 15.91808], [8.275221, 5.606577, 14.356749], [7.916027, 2.469441, 17.48812], [9.003702, 3.934131, 15.920313], [7.918052, 2.472918, 14.349898], [0.672315, 11.251953, 17.487287], [8.639464, 0.797021, 15.918899], [0.67157, 11.252582, 14.345301], [5.742481, 7.490606, 17.487385], [6.828874, 8.953401, 15.915355], [5.742505, 7.48812, 14.345323], [5.381162, 4.352148, 17.488652], [6.466487, 5.817102, 15.921709], [5.385695, 4.350177, 14.352895], [5.017755, 1.215797, 17.48727], [6.105635, 2.678276, 15.919273], [5.015336, 1.215678, 14.346776], [3.206606, 9.36902, 17.48897], [4.293967, 10.835162, 15.922343], [3.213174, 9.371936, 14.35627], [2.845289, 6.23347, 17.487641], [3.932528, 7.696523, 15.918355], [2.843763, 6.233548, 14.34549], [2.484304, 3.098183, 17.487374], [3.570166, 4.561694, 15.917173], [2.482583, 3.100016, 14.346535], [-4.760392, 11.880033, 17.48769], [3.20643, 1.42443, 15.916767], [-4.761715, 11.874568, 14.350773], [0.312256, 8.117155, 17.486701], [1.396729, 9.580244, 15.916749], [0.309589, 8.116365, 14.344295], [-0.053421, 4.980049, 17.490732], [1.034729, 6.444622, 15.920267], [-0.053891, 4.978271, 14.363579], [-0.415253, 1.842112, 17.487731], [0.672795, 3.306062, 15.921824], [-0.411166, 1.844628, 14.346423], [6.10464, 10.626773, 17.487084], [0.310038, 0.170624, 15.918839], [6.102813, 10.630737, 14.349148], [-2.224787, 9.99852, 17.490094], [-1.138379, 11.464086, 15.9198], [-2.224574, 10.001916, 14.359511], [-2.588425, 6.861329, 17.487096], [-1.50028, 8.324898, 15.918504], [-2.586787, 6.861957, 14.344522], [10.815017, 3.724453, 17.48669], [-1.865131, 5.189027, 15.919633], [10.813918, 3.724776, 14.344588], [8.639337, 8.74288, 17.486531], [-4.037128, 10.206274, 15.921669], [8.641534, 8.742274, 14.346624]]}}, "notes_on_the_results": {"warnings": ["One barrier is too near zero for this method to settle the type of alignment."]}, "run_times": ["HSE06 bands of a free sheet in our DFT code, on 12×12 k-points (3 atoms): 80 s on 16 vCPUs (Intel Xeon).", "HSE06 bands of a free sheet with spin–orbit coupling in our DFT code, on 12×12 k-points (3 atoms): 552 s on 16 vCPUs (Intel Xeon).", "r²SCAN bands of a free sheet with spin–orbit coupling in our DFT code, on 24×24 k-points (3 atoms): 36 s on 16 vCPUs (Intel Xeon).", "single point in r²SCAN+rVV10, in our DFT code, 2 runs (57 to 84 atoms): 58 to 60 s each on 16 vCPUs (Intel Xeon).", "single point in r²SCAN+rVV10, in our DFT code (27 atoms): 37 s on 8 vCPUs (AMD EPYC)."]}